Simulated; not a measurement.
{"formula": "La6AgGa5", "space_group": "Immm", "property": "relaxed structure and formation energy", "method": {"name": "r²SCAN", "program": "dft", "known_error": "On alloys and other crystals with few anions or none in our tests, it missed measured formation enthalpies by 0.05 eV per atom and volumes by 1.5% on average. Its competing phases and elements may have used any of our builds. Put on one zero, their energies agreed within 0.13 meV per atom in nine of ten, but about one magnetic run in fifty ended in another state."}, "notes": ["A learned potential took the relaxation's first steps, and DFT finished it. No distortion of lower symmetry was looked for, except any that an order of spins or orbitals brings, so the crystal may be unstable against one.", "The hull is built from a list of measured and predicted phases of these elements, in the same method. Most of those were relaxed by a learned potential and then loosely by DFT, which in a few left the potential's cell as it was.", "In our tests the cohesive energies of 22 transition metals missed by 0.4 eV per atom on average, and a compound carries its elements' errors in proportion.", "The states at the Fermi level are averaged over about 0.1 eV.", "A label such as La1 counts that element's sites, in the structure's order.", "The formation energy is relative to double hcp La, fcc Ag and α-Ga.", "Our list of phases has no other structure of this formula, so none was compared."], "structure": {"cell": {"a": 5.348, "b": 7.591, "c": 16.046}, "sites": [["La", "4g", 0, 0.2545, 0], ["La", "8l", 0, 0.2482, 0.332], ["Ag", "2b", 0, 0.5, 0.5], ["Ga", "2c", 0.5, 0.5, 0], ["Ga", "4i", 0, 0, 0.1629], ["Ga", "4j", 0.5, 0, 0.3344]], "relaxed_in": "r²SCAN", "before_relaxation": {"source": "a calculated one from the Alexandria database", "space_group": "Immm", "cell": {"a": 5.353, "b": 7.579, "c": 16.059}, "sites": [["La", "4g", 0, 0.2544, 0], ["La", "8l", 0, 0.2481, 0.3317], ["Ag", "2b", 0, 0.5, 0.5], ["Ga", "2c", 0.5, 0.5, 0], ["Ga", "4i", 0, 0, 0.1632], ["Ga", "4j", 0.5, 0, 0.3337]]}}, "values": {"formation_energy_eV_per_atom": -0.556, "energy_above_hull_meV_per_atom": 63, "cohesive_energy_eV_per_atom": 3.94, "band_gap_eV": 0.0, "states_at_fermi_level_per_eV_per_atom": 0.86, "unenhanced_sommerfeld_coefficient_mJ_per_K2_per_mol_of_atoms": 2.04, "density_g_per_cm3": 6.58, "volume_Å3_per_atom": 27.14, "magnetic_order": "none", "dimensions_of_bonding": 3, "is_polar": false, "nearest_neighbours_Å": {"La–Ga": 3.25, "La–Ag": 3.3}, "neighbours": {"La1": "6 Ga (4 at 3.25 and 2 at 3.26 Å), 2 Ag at 3.30 Å and 6 La (1 at 3.73, 4 at 3.80 and 1 at 3.86 Å)", "La2": "7 Ga at 3.27 to 3.30 Å, 1 Ag at 3.30 Å and 6 La at 3.75 to 3.82 Å", "Ag": "8 La at 3.30 Å", "Ga1": "8 La (4 at 3.26 and 4 at 3.29 Å)", "Ga2": "8 La (2 at 3.25, 4 at 3.29 and 2 at 3.30 Å)", "Ga3": "8 La (2 at 3.25, 4 at 3.27 and 2 at 3.28 Å)"}, "shortest_distances_of_other_pairs_Å": {"Ag–Ga": 3.74, "Ga–Ga": 3.77}, "lowest_mixture_of_other_formulas": [{"formula": "LaGa", "space_group": "Cmcm", "share_of_atoms": 0.708, "formation_energy_eV_per_atom": -0.69, "structure_is_from": "the Materials Project"}, {"formula": "La5Ga3", "space_group": "P4/ncc", "share_of_atoms": 0.167, "formation_energy_eV_per_atom": -0.557, "structure_is_from": "the Materials Project"}, {"formula": "LaAg2", "space_group": "Imma", "share_of_atoms": 0.125, "formation_energy_eV_per_atom": -0.3, "structure_is_from": "the Materials Project"}], "energy_above_that_mixture_meV_per_atom": 63}, "notes_on_the_results": {"notes": ["No lower state came from starting with parallel or opposed spins."]}, "run_times": {"relaxation_and_ground_state": ["The learned potential PET-MAD, first guess at the structure, which DFT may not use (12 atoms): 11 s on 4 vCPUs (AMD EPYC).", "r²SCAN single point, 9 runs (12 atoms): from 16 s (120 k-points, light settings) to 46 s (120 k-points, spin-polarised, light settings) on 4 vCPUs (AMD EPYC), summing to 4.9 min.", "r²SCAN single point, 2 runs (spin-polarised, light settings): 22 s (24 atoms, 60 k-points) and 27 s (12 atoms, 120 k-points) on 16 vCPUs (AMD EPYC).", "r²SCAN relaxation (12 atoms, 135 k-points, 6 steps): 15 s on 16 vCPUs (AMD EPYC).", "r²SCAN single point with band energies (12 atoms, 144 k-points, bands at 110 k-points): 17 s on 16 vCPUs (AMD EPYC).", "Together these used 42 vCPU-minutes."]}}